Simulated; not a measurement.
{"formula": "Bi2NiTiO6", "space_group": "R3", "property": "altermagnetism and spin splitting", "method": {"name": "r²SCAN+U (U = 2.4 eV on Ni and 1.4 eV on Ti)", "program": "dft", "known_error": "Its classing of a given order agreed with a second analysis for all 137 antiferromagnets in our tests, so it is as sure as the calculated order and structure."}, "notes": ["The values leave out spin–orbit coupling.", "The remaining notes are on the crystal's structure and ground state.", "In our tests on oxides of divalent Mn or Ni, the gap in r²SCAN with a U was mostly too narrow, by up to 1.8 eV.", "With spin–orbit coupling a gap in r²SCAN+U is usually too narrow, so it needn't be nearer the real one than the gap without.", "r²SCAN+U can choose the wrong magnetic order, or give one to a crystal that really has none."], "structure": {"cell": {"a": 5.577, "c": 13.894}, "sites": [["Bi", "3a", 0, 0, 0], ["Bi", "3a", 0, 0, 0.4938], ["Ni", "3a", 0, 0, 0.716], ["Ti", "3a", 0, 0, 0.2193], ["O", "9b", 0.1025, 0.3621, 0.7847], ["O", "9b", 0.1065, 0.768, 0.2828]], "relaxed_in": "r²SCAN+U (U = 2.4 eV on Ni and 1.4 eV on Ti)", "starting_structure": "a calculated one from the Alexandria database"}, "values": {"is_altermagnet": false, "largest_spin_moment_within_a_sphere_μB": 1.7}, "ground_state": {"method": "r²SCAN+U", "program": "dft", "energy_above_hull_meV_per_atom": 27, "magnetic_order": "antiferromagnetic"}, "notes_on_the_results": {"notes": ["In the calculated order, spins are parallel out to 5.58 Å, and opposed in all of the Ni–Ni pairs at 5.64 Å and in all at 7.93 Å. The real crystal's pattern can be another.", "It isn't an altermagnet, since a translation takes one spin's atoms to the other's, which makes the two spins' bands the same at every k-point. None of the orders that were searched is one."]}}